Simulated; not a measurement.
{"formula": "HfZr2S6", "space_group": "C2/m", "property": "dielectric response", "method": {"name": "r²SCAN perturbation theory for the field, and r²SCAN+rVV10 finite displacements for the vibrations, at 0 K", "program": "dft"}, "notes": ["In our tests on crystals that have gaps under 1.5 eV and no Pb or Bi, the electronic permittivity was up to 40% off.", "The indices and the reflectance, at normal incidence, hold well below the gap and above the vibrations, and the polarisability is by Clausius and Mossotti's relation. A single permittivity is a mean over directions, and the single index and the reflectance follow from the mean electronic permittivity. The principal indices are listed lowest first, and the birefringence is their spread.", "Tensors have x along a and y in the plane of a and b, and a Born tensor is that of the atom at its site's listed position, with a row for each direction of the field. An element's sites are numbered in the structure's order.", "The listed frequencies are harmonic, at Γ and transverse, with each degenerate set given once. Stability away from Γ wasn't calculated.", "The values leave out spin–orbit coupling.", "The remaining notes are on the crystal's structure and ground state.", "The gap in r²SCAN+rVV10 is typically 20 to 30% too narrow, by our tests."], "caution": "Some of these results are doubtful; see the notes after them.", "structure": {"cell": {"a": 13.339, "b": 3.659, "c": 8.639, "beta": 104.42}, "sites": [["Hf", "2a", 0, 0, 0], ["Zr", "4i", 0.3334, 0, 0.6676], ["S", "4i", 0.0283, 0, 0.3019], ["S", "4i", 0.3045, 0, 0.3626], ["S", "4i", 0.364, 0, 0.9728]], "relaxed_in": "r²SCAN+rVV10", "starting_structure": "a calculated one from the Alexandria database"}, "values": {"static_permittivity": 28.5, "electronic_permittivity": 7.91, "ionic_permittivity": 20.6, "refractive_index": 2.81, "principal_refractive_indices": [2.236, 3.059, 3.062], "birefringence": 0.826, "reflectance_below_the_gap": 0.226, "electronic_polarisability_Å3_per_formula_unit": 34.0, "static_permittivity_tensor": [[13.4, 0, 14.3], [0, 40.1, 0], [14.3, 0, 32.2]], "electronic_permittivity_tensor": [[5.99, 0, 1.83], [0, 9.36, 0], [1.83, 0, 8.38]], "born_charges_e": [{"site": "Hf", "mean": 4.94, "tensor": [[2.94, 0, 1.94], [0, 6.43, 0], [1.95, 0, 5.45]]}, {"site": "Zr", "mean": 5.18, "tensor": [[3.07, 0, 1.98], [0, 6.79, 0], [1.98, 0, 5.69]]}, {"site": "S1", "mean": -2.55, "tensor": [[-1.52, 0, -0.99], [0, -3.36, 0], [-0.97, 0, -2.78]]}, {"site": "S2", "mean": -2.58, "tensor": [[-1.52, 0, -0.99], [0, -3.4, 0], [-0.98, 0, -2.81]]}, {"site": "S3", "mean": -2.52, "tensor": [[-1.5, 0, -0.97], [0, -3.25, 0], [-1.0, 0, -2.82]]}], "infrared_active_frequencies_cm-1": [60, 83, 141, 161, 166, 200, 248, 251, 293, 307, 323, 327], "permittivity_that_each_adds": [0.02, 0.0, 1.88, 10.2, 8.21, 0.02, 0.0, 0.01, 0.0, 0.03, 0.16, 0.06], "other_optical_frequencies_cm-1": [65, 97, 168, 195, 250, 255, 259, 260, 298, 314, 327, 339], "highest_polar_longitudinal_frequency_cm-1": 345}, "ground_state": {"method": "r²SCAN+rVV10", "program": "dft", "energy_above_hull_meV_per_atom": 1, "magnetic_order": "none"}, "notes_on_the_results": {"notes": ["Light that passes straight through the layers has indices of 3.059 and 3.062, which differ by 0.002. The least direct gap is only 1.25 eV in r²SCAN+rVV10, whose gaps are usually too narrow, so the electronic permittivity and the figures that grow with it may be too large. In our tests r²SCAN's ε∞ was 7% above measurement in GaAs, but 29% in Cu₂O, whose band edge has d states.", "For a field straight across the layers the static permittivity is 5.67. Of the 20.6 that the ions add to the mean permittivity, 10.2 comes from the vibration at 161 cm⁻¹ (kinetic energy 63% S and 30% Zr), 8.21 from that at 166 cm⁻¹ (55% S and 45% Zr) and 1.88 from that at 141 cm⁻¹ (56% Hf and 36% S). The polar vibrations' mean frequency, weighted by what each adds and taken over inverse squares, is 161 cm⁻¹.", "The lowest optical vibration's kinetic energy is 47% Hf, 30% Zr and 23% S, and the highest one's 77% S and 23% Zr.", "The structure's symmetry forbids piezoelectricity."], "on_the_method": {"known_error": "In our tests against measurements, in r²SCAN, electronic permittivities over 5, in transition metals' compounds, were typically 16% too high (12 crystals), and static ones from 20 to 40 were 16% off (20, mostly measured at room temperature)."}}, "run_times": {"this_property": ["r²SCAN+rVV10 finite-difference Γ-point phonons with their ground state (9 atoms, 120 k-points): 84 s on 16 vCPUs (AMD EPYC).", "r²SCAN DFPT permittivity and Born charges with their ground state (9 atoms, 120 k-points, further k-points of its own for the field's response): 29 s on 16 vCPUs (AMD EPYC).", "Together these used 30 vCPU-minutes."]}}